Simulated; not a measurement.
{"formula": "Co2NiPt9", "space_group": "P4/mmm", "property": "magnetic ground state among collinear orders", "method": {"name": "r²SCAN", "program": "dft", "known_error": "On metals of V to Ni other than oxides and halides in our tests, it told rightly whether a magnet has a net moment or is an antiferromagnet in 82 of 96, made strong magnets' net moments 14% too large on average, and gave moments to 13 of 22 that have no magnetic order. Its competing phases and elements may have used any of our builds. Put on one zero, their energies agreed within 0.13 meV per atom in nine of ten, but about one magnetic run in fifty ended in another state."}, "notes": ["The moments are spins alone, and a site's is that within a sphere whose radius is about 0.4 of its atom's shortest bond.", "A label such as Pt1 counts that element's sites, in the structure's order.", "The values with spin–orbit coupling rest on a further run, with no atom moved and the spins started along c. All the others leave it out.", "Moments that are too large can reverse the polarisation's sign, as they do in iron.", "r²SCAN puts the magnetic metals Cr, Fe and Co too low in energy beside many of their compounds, so one that has been made can seem unstable, most of all where that element is among its competing phases.", "In our tests r²SCAN made most magnetic metals' net moments too large, a few by over half. A weak moment can be several times too large, and even a large one may not be real."], "caution": "Some of these results are doubtful; see the notes after them.", "structure": {"cell": {"a": 3.862, "c": 11.598}, "sites": [["Co", "2g", 0, 0, 0.3311], ["Ni", "1a", 0, 0, 0], ["Pt", "1c", 0.5, 0.5, 0], ["Pt", "2e", 0, 0.5, 0.5], ["Pt", "2h", 0.5, 0.5, 0.3333], ["Pt", "4i", 0, 0.5, 0.1665]], "relaxed_in": "r²SCAN", "starting_structure": "a calculated one from the Alexandria database"}, "values": {"magnetic_order": "ferromagnetic", "kind_of_order_is_decided_in_this_method": true, "net_moment_μB_per_formula_unit": 7.79, "magnetisation_T": 0.52, "site_moments_μB": {"Co": 2.29, "Ni": 0.96, "Pt1": 0.28, "Pt2": 0.3, "Pt3": 0.3, "Pt4": 0.28}, "spin_polarisation_at_fermi_level_percent": -18, "with_spin_orbit": {"sizes_of_spin_moments_μB": {"Co": 2.28, "Ni": 0.92, "Pt": 0.25}, "net_spin_moment_μB_per_formula_unit": 7.45}, "without_it_on_the_same_k_points": {"sizes_of_spin_moments_μB": {"Co": 2.3, "Ni": 0.97, "Pt": 0.25}, "net_spin_moment_μB_per_formula_unit": 7.54}, "list_of_orders": [{"order": "parallel spins", "energy_meV_per_magnetic_atom": 0}, {"order": "spins opposed in none of the Co–Ni pairs at 3.85 Å, none of the Co–Co pairs at 3.86 Å and all at 3.92 Å", "energy_meV_per_magnetic_atom": 9.9}, {"order": "spins opposed in none of the Co–Ni pairs at 3.85 Å, half of the Co–Co pairs at 3.86 Å and none at 3.92 Å", "energy_meV_per_magnetic_atom": 19.5}, {"order": "spins opposed in all of the Co–Ni pairs at 3.85 Å, half of the Co–Co pairs at 3.86 Å and none at 3.92 Å", "energy_meV_per_magnetic_atom": 30}, {"order": "Co opposed to Ni (spins opposed in all of the Co–Ni pairs at 3.85 Å, none of the Co–Co pairs at 3.86 Å and none at 3.92 Å)", "energy_meV_per_magnetic_atom": 98}]}, "ground_state": {"method": "r²SCAN", "program": "dft", "energy_above_hull_meV_per_atom": 3}, "notes_on_the_results": {"notes": ["By their coarse meshes of k-points, the list's energies can be several meV off.", "The polarisation is averaged over about 0.1 eV, and is negative since it favours the minority spin.", "This is the lowest state found from 16 collinear starts. The list's distances and energies, per Co or Ni atom, are from rougher runs with fewer k-points, on the structure relaxed from parallel spins. With the two compared states relaxed and with the full k-points, the best other state lies 10.9 meV per Co or Ni atom higher. The list leaves out further states, from +29 up."]}}